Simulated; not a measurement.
{"fragment": "CH2CCH", "formula": "C3H3", "face": "β-Mo₂N(001)", "about": "Part of a network of reactions for the thermal atomic layer deposition of Mo2N on itself. The slab was cut from the crystal at rev-vdW-DF2's lattice (a = 4.244, c = 7.987 Å), and is 10.3 Å thick, with its lowest 67% of atoms held and Mo and N outermost. In rev-vdW-DF2 it had the lowest surface energy of 12 endings with the film's own formula, of 8 low-index faces that aren't polar, each in its smallest cell. In rev-vdW-DF2's tests of this slab with Cl, CO and an adatom, a finer k-mesh than the energies' moved an energy of adsorption by up to 0.03 eV (1.3%), a wider cell (where the site was the same) by 0.01 eV (0.4%), and more held layers by 0.01 eV (0.6%), where the percentages are of those energies' mean size. In rev-vdW-DF2 3.5% of the bulk crystal's phonon modes are imaginary, down to 125i cm⁻¹, so it may distort, though this slab didn't. By that functional's static energies this ending would take up more N wherever the film is stable, so a lone fragment here binds to a face that would probably be partly covered. Vibrations are taken on a rigid slab, so by the reduced mass the stretch of a bond to one of its N, other than H's, can be a quarter or more too low. The film is taken to be this form of the crystal, though it may grow in another, or be amorphous.", "method": "Plane-wave PAW DFT. rev-vdW-DF2 made the structures and vibrations, from starts that learned potentials proposed, and r²SCAN+rVV10, optB88-vdW and RPBE are single points on those structures. optB88-vdW is close kin to rev-vdW-DF2, so their agreement shows little, and RPBE has no dispersion, so it binds large fragments too weakly. A star marks what is adsorbed. Each fragment is alone in its cell on a clean face, where a film that grows is crowded and rough. Energies are electronic, with no zero-point energy unless they say so. The slab is Mo72N36, with its lowest 72 atoms held, in a cell of 1.08 nm² by 27.5 Å, with a dipole correction. Its k-mesh is 2×2 shifted for structures and 3×3 shifted for energies, which are extrapolated from a Gaussian smearing of 0.2 eV. Each energy had a search for lower electronic states. rev-vdW-DF2's also tested for a magnet, and the other methods have spin only where it found one. Free molecules and solids were relaxed in rev-vdW-DF2 too, in cells and meshes of their own, and each method has one cutoff for them and the slab. Atoms count as bonded within 1.22 times the sum of their covalent radii plus 0.1 Å, and hollows of different stacking aren't told apart. Wavenumbers are with the slab held still, so by the reduced mass the stretch of a bond to one of its atoms is too low, by up to about half where that atom is much the lighter.", "search": "The learned potential PET-MAD relaxed 112 starts, which were made by docking it at random sites. It then tried 64 changes to the lowest. Another learned potential relaxed 144 more starts. DFT relaxed 4 of the proposed structures.", "known_errors": ["Against 9 binding energies of H, O and small molecules on Ru, Rh and Ir, derived from measurements, the mean absolute error was 0.33 eV (29% of the mean size) in rev-vdW-DF2, 0.49 (43%) in r²SCAN+rVV10, 0.33 (29%) in optB88-vdW and 0.29 (25%) in RPBE. In rev-vdW-DF2, all of them were too strong. RPBE's error is mostly that of NH₃ and two alkanes, which it binds too weakly or not at all. In rev-vdW-DF2, 7 differences between them of over 0.2 eV (0.61 on average) were 25% off, and 100% had the right sign. So rev-vdW-DF2 missed our pass mark (0.2 eV and 25%, with differences under 50% off and 85% right in sign). Trends between faces are barely tested. No measured case had a halogen, a precursor or a large ligand, or was on Mo or a compound.", "A random 75 early fragments were searched again, about three times as hard and from another seed. In rev-vdW-DF2 that found a state over 0.1 eV lower (3% of a mean formation energy) in 6 of them, by at most 0.8 eV. The larger ones among them had had about 50 to 65 starts on PET-MAD, where later ones have 112."], "first_starts_that_became_something_else_on_PET-MAD": {"CH2CC* + H*": 2, "cyclo[CCH2CH]*": 1}, "formation_energy_eV": {"reaction": "3 CH4(g) → CH2CCH* + 4.5 H2(g)", "rev-vdW-DF2": 2.18, "r²SCAN+rVV10": 2.48, "optB88-vdW": 2.21, "RPBE": 3.4, "range": "1.22 eV, 48% of their mean size (0.30 eV without RPBE)", "signs": "agree"}, "in_rev-vdW-DF2": {"bonded": "C to 2 Mo (×2); C to 1 Mo", "bonds_to_the_slab_Å": {"C1–Mo(s)": [2.1, 2.24], "C3–Mo(s)": [2.16, 2.35], "C4–Mo(s)": [2.3]}, "own_bonds_Å": {"C1–H2": 1.11, "C1–C3": 1.43, "C3–C4": 1.43, "C4–H5": 1.1, "C4–H6": 1.09}, "bader_charge_e": -1.1, "bader_charges_e": {"C1": -0.54, "H2": 0.02, "C3": -0.4, "C4": -0.21, "H5": 0.01, "H6": 0.02}, "work_function_eV": {"clean": 4.15, "with_it": 4.27}, "d_band_centre_of_the_bonded_atoms_when_clean_eV": -0.3, "largest_move_of_a_slab_atom_Å": 0.14, "wavenumbers_cm-1": "211 240 316 341 375 425 502 582 707 846 932 1019 1089 1288 1415 2839 2973 3073", "poses_and_their_eV_above_it_on_the_structures_mesh": [["C to 2 Mo (×2); C to 1 Mo", 0.0], ["C to 2 Mo (×2); C to 1 Mo", 0.05], ["C to 3 Mo (×2); C to 1 Mo", 0.29]], "structure_Å": "C1 0.00 0.00 1.23; H2 0.65 -0.36 2.06; C3 -1.43 -0.05 1.32; C4 -2.17 -1.08 1.97; H5 -1.62 -1.80 2.59; H6 -3.19 -0.88 2.31; Mo(s) 0.72 1.28 -0.28; Mo(s) 0.67 -1.57 -0.23; Mo(s) -2.24 -1.58 -0.27; Mo(s) -2.19 1.28 -0.20"}, "run_times": ["a search for a fragment's poses with the learned potential PET-MAD (114 atoms): 530 s on 16 vCPUs (AMD EPYC).", "relaxations with a learned potential, and not DFT (114 atoms): 21 s on one shared H100.", "rev-vdW-DF2 relaxation of a slab, 5 runs (108 to 114 atoms): 56 to 302 s each on 16 vCPUs (AMD EPYC, Intel Xeon).", "rev-vdW-DF2 single point on a slab, with a search for lower electronic states, 3 runs (108 to 114 atoms): 31 to 1,487 s each on 16 vCPUs (AMD EPYC, Intel Xeon).", "r²SCAN+rVV10 single point on a slab, with a search for lower electronic states, 2 runs (108 to 114 atoms): 227 to 275 s each on 16 vCPUs (AMD EPYC).", "optB88-vdW single point on a slab, with a search for lower electronic states, 2 runs (108 to 114 atoms): 95 to 229 s each on 16 vCPUs (Intel Xeon).", "RPBE single point on a slab, with a search for lower electronic states, 2 runs (108 to 114 atoms): 122 to 127 s each on 16 vCPUs (Intel Xeon).", "rev-vdW-DF2 force constants of an adsorbate by finite differences in the DFT code (114 atoms): 926 s on 16 vCPUs (Intel Xeon)."]}